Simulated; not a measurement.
{"formula": "Mn3GaC", "space_group": "Pm-3m", "property": "plasma frequency and Fermi velocity", "method": {"name": "r²SCAN", "program": "The DFT code and BoltzTraP2 26.3.1", "known_error": "In our tests on 28 metals, its plasma frequencies missed the measured ones by 13% in the median and were mostly too high, most of all in the magnets Fe and FeSn, at 1.7 and 2.6 times the measured."}, "notes": ["BoltzTraP2 interpolated the bands from 160 irreducible k-points. The sums over the Fermi surface are at 300 K, without spin–orbit coupling, averaged over magnetic domains. The plasma frequency is Drude's, unscreened. All electrons are taken to have one mean free path λ, which isn't calculated. Correlations that make electrons heavier are left out.", "These are the figures of the magnetic order that is given, and can change much with that order.", "The remaining notes are on the crystal's structure and ground state.", "A non-collinear magnetic order, of which none was calculated, may be lower.", "r²SCAN can give a metal moments that are too large, or that the real one lacks, and can choose the wrong order.", "r²SCAN's large moments on Mn made several metals' volumes over 5% too large in our tests."], "caution": "The crystal's structure or ground state is in some doubt; see the notes after the results.", "values": {"plasma_frequency_eV": 2.3, "rms_fermi_velocity_1e5_m_per_s": 2.39, "resistivity_times_mean_free_path_1e-16_ohm_m2": 23.5}, "structure": {"cell": {"a": 3.978}, "sites": [["Mn", "3c", 0, 0.5, 0.5], ["Ga", "1a", 0, 0, 0], ["C", "1b", 0.5, 0.5, 0.5]], "relaxed_in": "r²SCAN", "starting_structure": "a measured one from the Crystallography Open Database"}, "ground_state": {"method": "r²SCAN", "program": "dft", "energy_above_hull_meV_per_atom": 0, "magnetic_order": "antiferromagnetic"}, "notes_on_the_results": {"notes": ["The remaining notes are on the crystal's structure and ground state.", "Its volume ends 6% larger than in the measured structure from which it began, which is beyond the usual error.", "In its magnetic order, a distortion strains the crystal by up to 1.9% and shifts atoms by up to 0.03 Å, which is averaged out in the structure that is given."]}, "run_times": {"this_property": ["r²SCAN single point with band energies, 3 runs (10 atoms, 1,024 k-points, spin-polarised): from 18 s (bands at 72 k-points) to 43 s (bands at 320 k-points) on 16 vCPUs (AMD EPYC), summing to 90 s.", "BoltzTraP2, band interpolation and Boltzmann transport, 2 runs (10 atoms, 8 bands): 3 s (72 irreducible k-points) and 3 s (160 irreducible k-points) on 4 vCPUs (Intel Xeon).", "Together these used 24 vCPU-minutes."]}}